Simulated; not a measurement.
{"film": "amorphous In–Ga–Zn oxide (In:Ga:Zn = 2:1:1)", "defect": "one added H", "method": "Plane-wave PAW DFT in VASP 6.6.1, with the potentials In_d, Ga_d_GW, Zn, O and H, at 450 eV, in a periodic amorphous cell of about 72 metal atoms, made self-consistent at the one k-point (¼, ¼, ¼). Each run begins with a rough one in PBEsol, which in a charged cell gives a BRMIX warning, as it starts from neutral atoms. Every run is a single point at a structure that r²SCAN relaxed in our DFT code, in a cell that a learned potential had quenched. A defect's structure is a minimum from a search about one site. It needn't be the lowest there, nor its charge the stable one. The cell has one defect for about 100 O, and a uniform background cancels any charge. Its O are matched to the perfect film's by the least movement, which also names any vacant site, and a distance from the defect is from the nearest of that site and its H. r²SCAN and LAK are meta-GGAs, and HSE06 is a screened hybrid. A shift is a core electron's binding energy, as XPS sees it, less its element's mean in the perfect cell. An initial-state shift has no hole, and is that of the depth of r²SCAN's 1s level, for the metals too. A shift with the hole comes from the cost in total energy of taking an electron from one atom's O 1s, In 3d, Ga 2p or Zn 2p shell and out of the cell, while the valence electrons relax, without spin, and the atoms and the other core electrons are held. That cost less the 1s level's depth is set against its mean over eight O, or two atoms of that metal, drawn at random from the perfect cell, and the difference is added to the initial-state shift. A defect's cell is aligned with the perfect one on the levels of the half of the atoms that lie furthest from the defect. The atoms described are any hydroxyl's O, the nearest metal to any H on metal and, where electrons are trapped, the nearby metal or pair of metals whose spheres gain most s electrons in r²SCAN. Beside an H, those must also match the metals that hold the electrons in our DFT code. If that leaves no O or no metal, the most changed one is added, which is that within 4 Å whose 1s level the defect moves most, up or down. In, Ga and Zn count as bonded to O within 2.65, 2.35 and 2.5 Å, and to H within 2.45, 2.2 and 2.25, and H to O within 1.3.", "film's_making": "The film is modelled by 8 cubic, periodic and stoichiometric cells of 171 atoms, with no surface and no hydrogen of their own. A learned potential cooled each from a melt, at 10 K/ps from 1,900 to 700 K, at no pressure. r²SCAN relaxed the cells to zero pressure, though a cube keeps a shear stress of about 1 GPa, and aged them: it put a vacancy (neutral, and +2) or a proton at each O, or a hydride beside each metal atom, relaxed, undid that and relaxed again, and kept any form that was over 0.04 eV lower with no O–O or metal–metal bond. A wider search can still find lower ones. A sputtered or ALD film isn't made so, and its structure may differ.", "known_errors": "An initial-state shift can have the wrong sign beside a defect: in our first 450 or so defects, r²SCAN's hole added 0.4 to 1.0 eV at a hydroxyl, and took 0.3 to 1.0 eV from a metal with trapped electrons, 0.2 ± 0.1 from a hydride's metal and 0.1 ± 0.2 from an O beside a vacancy. Beside a charged defect that was alone, with no free carriers, the shifts would be roughly 0.2 eV higher for each positive charge and lower for each negative one, which can be 100% of them, and that isn't added. The few drawn atoms leave the zero of the shifts with a hole unsure by about 0.04 eV, or 8% of a shift of 0.5 eV. In five defects' cells, a cutoff of 600 eV or four k-points moved r²SCAN's shifts by at most 0.01 eV, or 2% of their mean size. Between gases, such shifts were within about 5% of those of PySCF with all electrons, though each metal had only two or three gases. No larger cell was tried, and no second code has repeated a film.", "lab_check": "Against hydroxyls' measured O 1s shifts in eight crystalline hydroxides and oxyhydroxides, r²SCAN's were 14% (0.16 eV) off on average, mostly too small, which passes our bar of 25%. LAK's and HSE06's were 12% off. In amorphous InGaZnO₄, ZnGa₂O₄ and ZnAl₂O₄, seven separations of O 1s from a metal's line, less the same in that metal's own oxide, were 92% (0.23 eV) off in r²SCAN, which misses that bar, though the sources themselves scatter by 0.1 to 0.3 eV. The shifts of metal–metal bonds in GaSe and InSe had the right sign and were 33% too small, but are too few for a test. No shift at a vacancy or a hydride was checked.", "series": "XPS shifts: added H atoms in amorphous In–Ga–Zn oxide (In:Ga:Zn = 2:1:1)", "cell": {"name": "cell 8, site 120", "atoms_with_no_defect": "In36 Ga18 Zn18 O99", "side_Å": 12.94, "film's_density_g/cm³": 6.1}, "charge": "+1", "hydrogen_is": "a hydroxyl", "atoms_within_4_Å_of_the_defect_or_described_below,_by_their_numbers_in_this_cell,_xyz_in_Å": "H 171: 0.00 0.00 0.00; O 87: 0.48 -0.85 -0.09; O 146: -1.50 1.12 -0.15; Ga 37: -0.52 -1.69 -1.42; In 31: 1.06 -1.47 1.90; O 130: 0.14 0.38 2.64; In 6: -1.36 1.69 1.84; O 163: -0.01 -0.55 -2.80; O 120: -2.31 -1.49 -1.37; O 109: 0.52 2.46 -1.78; Ga 49: -1.35 2.40 -1.44; O 166: 1.84 2.28 1.11; In 3: 1.76 0.62 -2.60; O 124: -0.92 -2.20 2.22; O 168: 3.15 0.29 -0.94; In 23: -3.39 -0.11 -0.23; O 150: -2.95 0.24 1.95; Ga 50: 1.41 3.34 -0.32; O 84: -0.15 -3.48 -1.58; O 139: 3.18 -1.56 1.47; O 170: 1.15 -3.60 1.14; O 116: -2.23 1.62 -2.83; Ga 41: 3.69 -1.40 -0.42", "about_this_form": ["A wider search in r²SCAN has since found a lower form at this site and charge.", "The film doesn't go back once this defect is undone, so its changes include a lasting rearrangement."], "atoms": [{"line": "O 1s of atom 87", "is": "a hydroxyl's O", "neighbours_(and_how_many_O_each_metal_has)": "Ga at 1.87 Å (4 O), In at 2.17 Å (6 O); H at 0.983 Å", "from_the_defect_Å": 0.98, "in_the_perfect_film": "Ga at 1.81 Å (4 O), In at 2.08 Å (6 O)", "moved_from_there_Å": 0.7, "initial-state_shift_in_r²SCAN_eV": 0.75, "of_which_the_change_from_the_perfect_film_eV": 1.54, "shift_with_the_hole_eV": {"r²SCAN": 1.61, "LAK": 1.74, "HSE06": 1.63}}, {"line": "Ga 2p of atom 37", "is": "the most changed metal within 4 Å", "neighbours": "O at 1.80, 1.83, 1.86 and 1.87 Å; nearest metal Zn at 3.13 Å", "from_the_defect_Å": 2.27, "in_the_perfect_film": "O at 1.81, 1.82, 1.89 and 1.89 Å; nearest metal Zn at 3.11 Å", "moved_from_there_Å": 0.14, "initial-state_shift_in_r²SCAN_eV": -0.1, "of_which_the_change_from_the_perfect_film_eV": 0.36, "shift_with_the_hole_eV": {"r²SCAN": -0.05, "LAK": -0.05, "HSE06": -0.04}}], "other_atoms_within_4_Å": {"columns": "the atom (and its neighbours), its distance from the defect in Å, its initial-state shift in r²SCAN, and the change in that from the perfect film, in eV", "rows": ["O 146 (In2Ga) 1.87 0.03 0.15", "In 31 (6 O) 2.63 -0.08 0.19", "O 130 (In3Zn) 2.67 -0.32 -0.02", "In 6 (5 O) 2.85 -0.17 0.04", "O 163 (In2GaZn) 2.86 0.23 0.15", "O 120 (InGa2) 3.07 -0.19 0.05", "O 109 (InGa2Zn) 3.08 0.82 -0.10", "Ga 49 (4 O) 3.10 0.13 -0.18", "O 166 (InGaZn) 3.13 -0.33 0.02", "In 3 (6 O) 3.20 0.50 -0.07", "O 124 (In3) 3.26 -0.22 -0.14", "O 168 (InGaZn2) 3.30 0.12 -0.04", "In 23 (6 O) 3.39 0.14 0.11", "O 150 (In3Ga) 3.55 0.18 0.06", "Ga 50 (4 O) 3.64 -0.32 -0.05", "O 84 (In2Ga) 3.82 0.14 0.22", "O 139 (InGa2) 3.84 0.34 0.16", "O 170 (In4) 3.95 -0.27 0.14", "O 116 (InGaZn) 3.95 -0.24 -0.15", "Ga 41 (4 O) 3.97 0.01 -0.04"]}, "initial-state_shifts_in_r²SCAN_of_the_cell's_98_O_other_than_a_hydroxyl's": {"mean_change_from_the_perfect_film_of_the_13_within_4_Å_eV": 0.04, "greatest_eV": {"here": 0.97, "at_the_same_sites_in_the_perfect_film": 1.08}, "number_over_+0.8_eV": {"here": 2, "at_the_same_sites_in_the_perfect_film": 3}}, "rough_addition_to_the_shifts_beside_the_defect_if_it_were_alone,_with_no_background_or_free_carriers,_as_a_point_charge_in_the_film's_calculated_static_permittivity_eV": 0.19, "mean_seconds_for_one_hole_on_16_vCPUs,_with_the_last_two_starting_from_r²SCAN's_orbitals": {"the start in PBEsol": 294, "r²SCAN": 590, "LAK": 866, "HSE06": 3577}, "run_times": ["r²SCAN ground state, with core levels and field gradients, in VASP, 2 runs (171 to 172 atoms): 694 to 1,074 s each on 16 vCPUs (AMD EPYC, Intel Xeon).", "single points with a core hole in r²SCAN, then LAK, then HSE06, in VASP, 2 runs (172 atoms): 4,251 to 6,406 s each on 16 vCPUs (AMD EPYC, Intel Xeon).", "LAK ground state, with core levels and field gradients, in VASP (172 atoms): 686 s on 16 vCPUs (Intel Xeon).", "HSE06 ground state, with core levels and field gradients, in VASP (172 atoms): 3,449 s on 16 vCPUs (AMD EPYC)."]}